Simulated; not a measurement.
{"formula": "HfTa2P", "space_group": "Cmcm", "property": "surface energy and work function", "of": {"face": "(0 0 1)", "terminations": ["HfP, with Ta at 1.56 Å beneath it as cut", "Ta, with Ta at 0.85 Å beneath it as cut"]}, "method": {"name": "r²SCAN on a slab", "program": "dft", "known_error": "In our r²SCAN tests, work functions were 0.2 eV too low on average and up to 0.7 (37 faces of 16 crystals), and five elements' mean surface energies within 21% of measurement; compounds' are untested."}, "notes": ["The surface stress is rough: in our test on one face of a metal, it went from 0.8 to 1.9 N/m with the mesh and the thickness.", "The cut breaks 28.9 Hf–Ta (3.01 to 3.43 Å), 17.4 Ta–P (2.54 to 2.64 Å) and 5.8 Ta–Ta (3.13 Å) bonds per nm², for the two new faces together.", "The slab's two sides differ, so its energy and stress are their means, and any pair of numbers is in the order of the terminations.", "The slab is bare and stoichiometric. A learned potential (PET-OMat) chose its cut and starting positions, from which r²SCAN relaxed it, with its middle held. A reconstruction may have been missed, and no other thickness was tried.", "The values leave out spin–orbit coupling."], "structure": {"cell": {"a": 3.503, "b": 9.871, "c": 7.952}, "sites": [["Hf", "4c", 0, 0.0432, 0.25], ["Ta", "8f", 0, 0.3527, 0.0534], ["P", "4c", 0, 0.7553, 0.25]], "relaxed_in": "r²SCAN", "starting_structure": "a calculated one from the Alexandria database", "slab": {"atoms": 16, "thickness_A": 15.9, "surface_cell": {"a": 3.5, "b": 5.24, "gamma": 70.5}}}, "values": {"mean_surface_energy_J_per_m2": 2.66, "work_function_eV": [3.66, 4.11], "mean_tensile_surface_stress_averaged_over_directions_N_per_m": 2.8, "outer_atoms_move_out_from_slab_middle_A": [{"Hf": -0.2, "P": 0.03}, {"Ta": -0.15}]}, "ground_state": {"method": "r²SCAN", "program": "dft", "energy_above_hull_meV_per_atom": 3, "magnetic_order": "none"}, "run_times": {"this_property": ["The learned potential PET-OMat, first guess at the structure, which DFT may not use (8 atoms): 6 s on 4 vCPUs (AMD EPYC).", "The learned potential PET-OMat, screening and relaxations of candidate slabs, 3 runs (at most 112 atoms): from 28 s (1 face) to 2.7 min (13 faces) on 16 vCPUs (AMD EPYC), summing to 3.8 min.", "r²SCAN relaxation in a fixed cell, 3 runs (cell with vacuum): from 53 s (40 atoms, 25 k-points, 6 steps) to 72 s (48 atoms, 20 k-points, 5 steps) on 16 vCPUs (Intel Xeon), summing to 3.0 min.", "r²SCAN single point, 6 runs: from 14 s (8 atoms, 2,304 k-points) to 87 s (48 atoms, 42 k-points, cell with vacuum) on 16 vCPUs (Intel Xeon), summing to 5.6 min.", "Together these used 3.3 vCPU-hours.", "These runs were for 3 cuts of its faces together."]}}